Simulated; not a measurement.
{"formula": "Ti4GeC2Bi", "space_group": "P-6m2", "property": "Bader charges", "method": {"name": "r²SCAN, with Bader's analysis of the density", "program": "our DFT code", "known_error": "In our tests on over 100 crystals, our DFT code's and VASP's mean charges of an element differed by 0.01 e in the median, and by about 0.3 e at most, in perchlorates, where our DFT code's match a calculation with all the electrons."}, "notes": ["Sites are numbered by element in the order of the structure's list, and are given only where an element's atoms differ by 0.05 e or more.", "A Bader charge is not an oxidation state: in a salt it's usually smaller, and in an alloy it also counts how the atoms share the space.", "Our own script averages the atoms' charges, and gives any maximum of the density on a bond between two like atoms of a non-metal or metalloid to those atoms.", "Electrons between the atoms, as in an electride, count as an atom's unless the density has a maximum there.", "The values leave out spin–orbit coupling."], "structure": {"cell": {"a": 3.19, "c": 13.266}, "sites": [["Ti", "2g", 0, 0, 0.3201], ["Ti", "2h", "1/3", "2/3", 0.1542], ["Ge", "1a", 0, 0, 0], ["C", "2i", "2/3", "1/3", 0.2394], ["Bi", "1d", "1/3", "2/3", 0.5]], "relaxed_in": "r²SCAN", "starting_structure": "a calculated one from the Open Quantum Materials Database"}, "values": {"mean_charges_e": {"Ti": 1.51, "Ge": -1.04, "C": -2.11, "Bi": -0.78}, "charges_of_unlike_sites_e": {"Ti1": 1.48, "Ti2": 1.54}, "mean_basin_volumes_Å3": {"Ti": 9.8, "Ge": 22.7, "C": 14.0, "Bi": 27.1}}, "ground_state": {"method": "r²SCAN", "program": "our DFT code", "energy_above_hull_meV_per_atom": 85, "magnetic_order": "none"}, "run_times": {"this_property": ["Our DFT code, r²SCAN single point with Bader charges (8 atoms, 1,024 k-points): 28 s on 4 vCPUs (AMD EPYC)."]}}